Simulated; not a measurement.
{"formula": "LaNi12B6", "space_group": "Cmc2_1", "property": "sound speeds, the Debye temperature, and rough estimates of the thermal conductivity", "method": {"name": "Christoffel's equation for sound, starting from the crystal as relaxed in RPBE", "program": "dft", "run_in": "RPBE", "by_quantity": ["Debye temperature, longitudinal speed of sound, transverse speed of sound: RPBE, from the elastic constants"], "in_general": "The elastic constants, from strained cells in the ground state's own method, give the speeds and the Debye temperature. Cahill's model gives the conductivity of a glass, and Slack's formula a rough one for the crystal, with no scattering calculated and the anharmonicity guessed from Poisson's ratio. In our test on 51 measured crystals, with r²SCAN's elastic constants, Slack's was typically off by a factor of 2.6, either way. The ground state's own program gives the stresses. Our own scripts fit the elastic constants to them, and apply the published formulas."}, "structure": {"cell": {"a": 9.691, "b": 7.477, "c": 11.183}, "sites": [["La", "4a", 0, 0.1672, -0.0005], ["Ni", "4a", 0, 0.225, 0.3989], ["Ni", "4a", 0, 0.429, 0.5847], ["Ni", "8b", 0.1335, 0.0138, 0.2424], ["Ni", "8b", 0.1331, 0.3275, 0.7644], ["Ni", "8b", 0.1328, 0.3432, 0.2252], ["Ni", "8b", 0.1818, 0.1881, 0.5621], ["Ni", "8b", 0.1901, 0.4661, 0.4325], ["B", "4a", 0, 0.1643, 0.6677], ["B", "4a", 0, 0.4865, 0.3369], ["B", "8b", 0.2052, 0.1912, 0.3777], ["B", "8b", 0.2128, 0.4633, 0.6132]], "relaxed_in": "RPBE", "starting_structure": "a measured one from the Crystallography Open Database"}, "values": {"longitudinal_sound_speed_of_a_polycrystal_in_km/s": 6.29, "shear_sound_speed_of_a_polycrystal_in_km/s": 3.45, "Debye_mean_of_the_sound_speeds_in_km/s": 3.84, "highest_sound_speed_in_any_direction_in_km/s": 6.46, "lowest_sound_speed_in_any_direction_in_km/s": 3.1, "acoustic_impedance_of_a_polycrystal_in_MRayl": 46.8, "Debye_temperature_from_the_elastic_constants_in_K": 520, "least_lattice_thermal_conductivity_at_300_K_by_Cahill's_model_in_W/(m_K)": 1.25, "lattice_thermal_conductivity_at_300_K_by_Slack's_formula_in_W/(m_K)": null}, "notes_on_the_results": {"notes": ["Sound, from the elastic constants by the DFT code's RPBE: in a polycrystal 6.29 km/s lengthwise and 3.45 in shear, from a bulk modulus of 176 GPa, a shear modulus of 88.6 GPa and a density of 7.44 g/cm³. Its acoustic impedance is 46.8 MRayl.", "The three waves' speeds in km/s are 6.46, 3.55 and 3.10 along a; 6.46, 3.53 and 3.10 along b; 6.18, 3.55 and 3.53 along c. Over all directions they range from 3.10 to 6.46.", "Debye temperature: 520 K, from a mean speed of 3.84 km/s, which is over the single crystal's directions and weights the slowest waves most.", "Cahill's model gives 1.25 W/(m K) at 300 K for the conductivity that its lattice would have as a glass, which is roughly the least that it could have.", "In RPBE it is a metal, whose electrons carry and scatter heat, so Slack's estimate is left out."]}, "run_times": {"this_calculation": ["RPBE relaxation in a fixed cell for the elastic constants, 6 runs (38 atoms, 600 k-points): from 20 min (5 steps) to 34 min (6 steps) on 16 vCPUs (AMD EPYC), summing to 2.5 h."]}}